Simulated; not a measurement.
{"material": "amorphous Ge₂₉In₁₄Se₄₀Te₁₇", "nominal_atomic_percent": {"Ge": 29.0, "In": 14.0, "Se": 40.0, "Te": 17.0}, "how_its_cells_were_made": "A learned potential (a NEP) cooled 6 melts of about 100 atoms (starting temperature 1200 K) at 0.7 K/ps, under 0.3 GPa, and another, PET-MAD, annealed them. VASP, in r²SCAN+rVV10 without spin, then relaxed each glass's atoms and volume at 0 K. The melts were cooled under a load, which was chosen to bring six trial glasses near their measured densities. So fast a quench leaves more disorder than a real glass has, and the composition may really crystallise or unmix.", "cell": "Number 2 of 6. One cell's values scatter about the glass's.", "atoms_in_the_cell": {"Ge": 29, "In": 14, "Se": 40, "Te": 17}, "structure": {"method": "A learned potential's quench, last relaxed in r²SCAN+rVV10 by our DFT code.", "cubic_cell_side_angstrom": 14.281, "positions_angstrom": {"Ge": [[7.19, 4.14, 6.36], [11.43, 5.24, 14.27], [5.82, 11.48, 3.68], [0.18, 1.7, 5.38], [6.69, 9.43, 0.98], [10.92, 9.07, 0.23], [12.07, 0.18, 3.23], [10.46, 2.92, 5.38], [13.97, 13.31, 0.05], [13.23, 7.35, 1.96], [2.93, 12.53, 7.46], [14.01, 7.56, 12.91], [4.19, 8.89, 0.63], [6.53, 12.55, 6.65], [2.13, 1.11, 2.73], [5.04, 5.96, 7.87], [3.75, 6.89, 11.5], [13.0, 10.8, 3.05], [0.14, 11.49, 8.19], [7.22, 9.49, 8.59], [0.18, 5.9, 11.05], [9.74, 3.1, 8.7], [3.55, 14.23, 13.84], [13.36, 9.38, 5.03], [8.31, 9.91, 12.08], [5.87, 12.51, 13.48], [1.41, 4.24, 8.31], [0.8, 6.73, 8.69], [8.83, 3.61, 1.16]], "In": [[5.97, 14.11, 10.02], [6.16, 5.34, 14.02], [9.78, 6.44, 7.51], [4.17, 2.9, 10.86], [5.39, 2.26, 2.17], [4.57, 7.62, 3.67], [7.21, 2.0, 12.89], [14.22, 1.84, 11.69], [3.41, 3.56, 5.09], [10.25, 11.85, 0.76], [1.56, 12.33, 11.16], [11.57, 9.52, 10.28], [11.22, 9.48, 6.56], [12.7, 1.25, 8.63]], "Se": [[10.84, 7.24, 1.89], [8.89, 8.56, 10.23], [3.84, 3.75, 8.15], [13.13, 0.01, 6.4], [3.45, 11.42, 9.58], [0.9, 9.9, 6.44], [7.44, 5.33, 1.99], [6.68, 2.46, 10.25], [2.21, 12.11, 13.72], [0.97, 2.0, 9.16], [5.9, 2.71, 4.77], [8.79, 4.06, 13.07], [7.74, 12.78, 4.69], [6.02, 6.33, 11.61], [13.53, 2.28, 3.31], [2.45, 0.95, 5.29], [4.28, 14.13, 2.21], [8.49, 2.03, 6.93], [10.68, 11.19, 3.31], [4.94, 2.97, 13.76], [13.95, 5.65, 0.46], [8.66, 8.73, 6.61], [6.07, 10.57, 11.91], [9.26, 5.19, 5.21], [8.68, 5.08, 9.4], [4.11, 6.56, 1.2], [8.32, 8.27, 13.89], [11.76, 3.66, 7.51], [7.84, 1.49, 1.5], [3.68, 6.23, 5.7], [2.97, 3.54, 2.5], [3.53, 0.37, 10.98], [12.01, 7.52, 8.29], [3.22, 7.38, 9.21], [13.55, 13.66, 11.0], [7.46, 11.73, 1.06], [0.59, 3.99, 6.04], [7.55, 13.8, 12.26], [11.03, 3.61, 1.92], [11.49, 7.7, 12.48]], "Te": [[11.29, 0.18, 0.55], [11.63, 11.68, 8.21], [2.91, 9.08, 12.65], [0.14, 9.76, 10.48], [0.15, 12.98, 2.85], [4.74, 10.68, 6.21], [5.03, 0.24, 7.36], [7.14, 8.84, 3.48], [7.96, 12.15, 8.79], [0.96, 1.51, 14.24], [2.97, 9.77, 2.75], [13.77, 9.67, 0.77], [10.4, 1.16, 10.24], [2.33, 4.77, 12.19], [12.56, 4.1, 11.41], [14.12, 6.99, 4.31], [10.28, 11.59, 12.04]]}}, "density": {"method": "The volume that VASP's r²SCAN+rVV10 gave after the learned potential's quench.", "known_error": "It was about 4% under the measured density in 32 chalcogenide glasses and films.", "g_per_cm3": 5.15}, "thermal_conductivity": {"method": "Calculated by the harmonic theory of Allen and Feldman, in r²SCAN+rVV10 without spin, by our plane-wave PAW DFT code. That relaxed the cell's atoms again at its volume, to 0.003 eV/Å, and found its force constants by perturbation theory, at 300 eV and Γ. They were interpolated to 4×4×4 wavevectors, with the long-ranged forces of the Born charges. A mode's diffusivity sums its couplings to the others by the heat flux, and we gave that sum's delta function a Gaussian's standard deviation of 0.39 meV, which is four spacings of the lower half of the modes. The modes have Bose–Einstein statistics, and the structure is frozen at every temperature. Anharmonicity, the long free paths of sound waves, any electrons' heat and a film's interfaces are left out.", "known_error": "It usually reads low, and it failed its check on changes. For about 35 chalcogenide glasses and films at room temperature, it gave a median of about 0.75 of the measured value, and 0.6 to 1.15 for eight in ten. Most bulk selenides read about 0.7, as did Ge₂Sb₂Te₅, the best-measured film, while one laboratory's films and two Te-rich glasses mostly read high. It followed the changes among bulk Ge–Ga–Se glasses, but among like tellurides it did worse than assuming none. Other temperatures are unchecked, and many such glasses soften or crystallise below 600 K.", "at_300_k_w_per_m_k": 0.171, "along_x_y_and_z_at_300_k_w_per_m_k": [0.162, 0.148, 0.205], "by_temperature_w_per_m_k": {"100 K": 0.154, "150 K": 0.164, "200 K": 0.168, "250 K": 0.17, "300 K": 0.171, "400 K": 0.173, "500 K": 0.173, "600 K": 0.173}}, "dielectric_response": {"method": "Perturbation theory in r²SCAN+rVV10 by our DFT code, on one shifted k-point, with the ions' part from the harmonic modes at Γ. One soft mode can dominate that part in a cell.", "known_error": "These weren't checked against measurements, and defect levels in a quenched cell's gap can inflate them. In 99 chalcogenide cells the electronic constant was a median 6% above that of a method in VASP, and the static one 9%. In this cell, the program warned that the k-points may be too few for this response.", "electronic_dielectric_constant": 10.9, "static_dielectric_constant": 21.2, "mean_born_charges_e": {"Ge": 2.14, "In": 3.27, "Se": -2.1, "Te": -1.4}}, "run_times": ["r²SCAN+rVV10 relaxation, perturbation theory with a field and Allen–Feldman sums in our DFT code (100 atoms): 1,065 s on 16 vCPUs (AMD EPYC)."]}